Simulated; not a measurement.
{"formula": "AsTe", "space_group": "P-3m1", "property": "plasma frequency and Fermi velocity", "method": {"name": "r²SCAN+rVV10", "program": "The DFT code and BoltzTraP2 26.3.1", "known_error": "In our tests on 28 metals, its plasma frequencies missed the measured ones by 13% in the median and were mostly too high, most of all in the magnets Fe and FeSn, at 1.7 and 2.6 times the measured."}, "notes": ["BoltzTraP2 interpolated the bands from 11454 irreducible k-points. The sums over the Fermi surface are at 300 K, without spin–orbit coupling. The plasma frequency is Drude's, unscreened. All electrons are taken to have one mean free path λ, which isn't calculated. Correlations that make electrons heavier are left out."], "caution": "Some of these results are doubtful; see the notes after them.", "structure": {"cell": {"a": 4.015, "c": 22.976}, "sites": [["As", "2c", 0, 0, 0.1373], ["As", "2d", "1/3", "2/3", 0.2993], ["As", "2d", "1/3", "2/3", 0.5265], ["Te", "2c", 0, 0, 0.369], ["Te", "2d", "1/3", "2/3", 0.0675], ["Te", "2d", "1/3", "2/3", 0.7819]], "relaxed_in": "r²SCAN+rVV10", "starting_structure": "a calculated one from the Alexandria database"}, "values": {"plasma_frequency_eV": 0.91, "rms_fermi_velocity_1e5_m_per_s": 4.37, "resistivity_times_mean_free_path_1e-16_ohm_m2": 278, "lowest_plasma_frequency_eV": 0.59, "highest_plasma_frequency_eV": 1.04, "resistivity_times_mean_free_path_along_best_axis_1e-16_ohm_m2": 222, "resistivity_times_mean_free_path_along_worst_axis_1e-16_ohm_m2": 568}, "ground_state": {"method": "r²SCAN+rVV10", "program": "dft", "energy_above_hull_meV_per_atom": 37, "magnetic_order": "none"}, "notes_on_the_results": {"notes": ["The plasma frequency is 1.04 eV in the ab plane and 0.59 along c, with a root mean square of 0.91. On their own k-mesh, these sums have 0.045 states per eV and atom at the Fermi level.", "The resistivity times λ is 222 × 10⁻¹⁶ Ω m² in the ab plane and 568 along c, with a harmonic mean of 278.", "In this method it has few carriers, whose number rests on a slight overlap of the bands, so these figures are only rough."]}, "run_times": {"this_property": ["r²SCAN+rVV10 single point with band energies, 22 runs (12 atoms, 200 k-points): from 12 s (bands at 38 k-points) to 76 s (bands at 1,432 k-points) on 16 vCPUs (AMD EPYC), summing to 16 min.", "BoltzTraP2, band interpolation and Boltzmann transport, 5 runs (12 atoms, 7 bands): from 3 s (38 irreducible k-points) to 15 s (1,370 irreducible k-points) on 4 vCPUs (AMD EPYC), summing to 31 s.", "BoltzTraP2, band interpolation and Boltzmann transport, 2 runs (12 atoms, 7 bands): 1.7 min (4,323 irreducible k-points) and 12 min (11,454 irreducible k-points) on 32 vCPUs (AMD EPYC).", "Together these used 12 vCPU-hours."]}}